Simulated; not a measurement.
{"material": "IrSn₂ on diamond(001)", "family": "contacts to diamond", "design": {"semiconductor": "diamond", "face": "(001)", "contact": "IrSn2", "termination": null}, "name": "IrSn₂ on diamond(001)", "semiconductor": "diamond", "semiconductor_face": "(001)", "contact": "IrSn2", "contact_structure": "relaxed from COD 9009019", "contact_space_group": "Fm-3m", "spin": "none, so any magnetic order is left out", "terminating_element": null, "segregated_element": null, "method": "Periodic cells of alternating semiconductor and contact, each with two interfaces and its own orientation of the contact, which takes the strain. The learned potential PET-MAD chose each cell's endings and arrangement. Our DFT code then relaxed all but the semiconductor's middle in r²SCAN (PAW, 480 eV). A barrier joins r²SCAN's Fermi level to the bulk's HSE06 band edges through the electrostatic potential in that middle, with spin–orbit coupling in the valence edge. It and the interface energy are means of the cell's two interfaces. The interface energy is against the bulk semiconductor and the strained contact, whose strain energy is the learned potential's, at the chemical potentials given, which are in the middle of any range that is left free, and against the pure element for any added atoms. That with no reservoir has each cell at the potentials that favour it least, of those that the two crystals allow. A relaxation has settled once its forces are under 0.12 eV/Å and the next step promises under 0.03 eV, or once they are under 0.35 eV/Å and two steps have gained under 0.03 eV.", "check_against_measurements": {"summary": "This method failed its comparison with measurements on such contacts. Against published hole barriers of 38 contacts on bare or terminated diamond, it was 0.62 eV off (root mean square), and 0.31 eV too high on average. The difference between two contacts or terminations was 0.66 eV off, which ties with the 0.67 eV of predicting none. Compounds and interface energies are unchecked. That comparison came before terminated faces were made to keep their order, and a rerun of most of those cases was no better. The calculated gap is 5.30 eV, against a measured 5.47 (as quoted by Baumann and Nemanich, Journal of Applied Physics 83, 2072, 1998). So these values are this method's, and aren't known to be a real contact's.", "properties": {}}, "notes": ["with one cell, the barrier is that of the arrangement found, and another search could give a different one", "every interface is clean and at 0 K; the search lets the outer 3 to 4 Å of each crystal mix, which for a reactive metal can take up most or all of the contact, as that may be only 11 Å thick", "the search is short and can miss the lowest arrangement, and the barriers have no image lowering or band bending", "the k-mesh is shifted to leave out the zone's centre, so states at a band's very edge aren't sampled; a negative barrier means that the Fermi level lies in the band, and its size is rough", "VASP supplied the band edges' small steps from the k-mesh to the true extrema, and the spin–orbit shift"], "electron_barrier_eV": 4.45, "hole_barrier_eV": 0.85, "hse06_band_gap_eV": 5.3, "interface_energy_J_per_m2": 4.71, "interface_energy_with_no_reservoir_J_per_m2": 4.71, "values_are": "means over the cells", "cells_without_a_result": 0, "barrier_standard_error_eV": 0.14, "barrier_standard_error_is": "from the 0.14 eV by which such a contact's cells usually scatter", "chemical_potentials_against_the_elements_eV": {"C": 0.0, "Ir": -0.57, "Sn": -0.29}, "cells": [{"contact_face": "(110)", "contact_strains_percent": [2.7, -3.1], "area_angstrom2": 57.1, "formula": "C196Ir12Sn24", "electron_barrier_eV": 4.45, "hole_barrier_eV": 0.85, "interface_energy_J_per_m2": 4.71, "k_mesh": [4, 4, 1], "largest_force_eV_per_angstrom": 0.225, "relaxation_settled": true, "thickest_mixed_layer_angstrom": 0.0, "contact_atoms": 36, "contact_atoms_over_3.6_angstrom_from_the_semiconductors": 24, "structure_from_the_learned_potential": {"lattice_angstrom": [[-7.553, 0.0, 0.0], [-2.518, -7.553, 0.0], [-0.102, 1.603, 33.701]], "species": ["Sn", "Sn", "Sn", "Sn", "Ir", "Ir", "Sn", "Ir", "Sn", "Ir", "Sn", "Sn", "C", "C", "C", "C", "C", "C", "C", "C", "C", "C", "C", "C", "C", "C", "C", "C", "C", "C", "C", "C", "C", "C", "C", "C", "C", "C", "C", "C", "C", "C", "C", "C", "C", "C", "C", "C", "C", "C", "C", "C", "C", "C", "C", "C", "C", "C", "C", "C", "C", "C", "C", "C", "C", "C", "C", "C", "C", "C", "C", "C", "C", "C", "C", "C", "C", "C", "C", "C", "C", "C", "C", "C", "C", "C", "C", "C", "C", "C", "C", "C", "C", "C", "C", "C", "C", "C", "C", "C", "C", "C", "C", "C", "C", "C", "C", "C", "C", "C", "C", "C", "C", "C", "C", "C", "C", "C", "C", "C", "C", "C", "C", "C", "C", "C", "C", "C", "C", "C", "C", "C", "C", "C", "C", "C", "C", "C", "C", "C", "C", "C", "C", "C", "C", "C", "C", "C", "C", "C", "C", "C", "C", "C", "C", "C", "C", "C", "C", "C", "C", "C", "C", "C", "C", "C", "C", "C", "C", "C", "C", "C", "C", "C", "C", "C", "C", "C", "C", "C", "C", "C", "C", "C", "C", "C", "C", "C", "C", "C", "C", "C", "C", "C", "C", "C", "C", "C", "C", "C", "C", "C", "C", "C", "C", "C", "C", "C", "Sn", "Sn", "Ir", "Sn", "Ir", "Sn", "Ir", "Sn", "Sn", "Ir", "Sn", "Sn", "Sn", "Sn", "Sn", "Sn", "Ir", "Ir", "Sn", "Sn", "Sn", "Sn", "Ir", "Ir"], "cartesian_positions_angstrom": [[-3.846, -0.492, -13.954], [-3.928, -6.066, -13.961], [-8.833, -4.123, -13.896], [-6.456, -2.145, -13.784], [-8.912, -6.93, -13.827], [-3.852, -3.239, -13.806], [-7.449, -5.906, -11.865], [-5.098, -7.144, -11.73], [-5.058, -4.25, -11.711], [-7.556, -3.158, -11.519], [-2.483, -2.406, -11.61], [-2.514, -7.354, -11.425], [-7.524, -1.395, -9.922], [-2.529, -0.756, -9.73], [-2.518, -5.807, -9.731], [-5.047, -6.713, -9.698], [-2.524, -4.172, -9.686], [-7.542, -4.165, -9.672], [-7.553, -5.801, -9.682], [-5.012, -3.359, -9.655], [-5.013, -1.807, -9.644], [-6.298, -1.337, -9.005], [-1.219, -1.228, -9.016], [-3.789, -1.249, -8.937], [-3.771, -6.263, -8.921], [-8.814, -6.169, -8.911], [-6.305, -6.272, -8.91], [-3.755, -3.774, -8.88], [-8.816, -3.851, -8.88], [-6.285, -3.796, -8.861], [-8.8, -7.539, -8.101], [-1.274, -2.519, -8.071], [-6.382, -7.546, -8.015], [-3.702, -7.545, -8.034], [-3.693, -2.509, -7.999], [-3.837, -5.032, -7.981], [-6.344, -2.539, -7.984], [-6.221, -5.041, -7.964], [-8.82, -5.025, -7.905], [-5.031, -7.554, -7.151], [-7.579, -7.551, -7.133], [-7.53, -0.005, -7.152], [-7.573, -2.508, -7.129], [-5.029, -2.516, -7.125], [-2.492, -2.507, -7.119], [-7.541, -5.034, -7.085], [-5.026, -5.034, -7.072], [-2.536, -5.033, -7.08], [-2.511, -1.25, -6.241], [-5.051, -1.261, -6.238], [-7.555, -1.254, -6.242], [-5.033, -6.306, -6.224], [-7.554, -6.298, -6.222], [-7.553, -3.768, -6.22], [-2.511, -6.302, -6.229], [-5.034, -3.764, -6.213], [-2.514, -3.767, -6.213], [-3.78, -1.254, -5.35], [-6.303, -1.264, -5.342], [-1.257, -1.244, -5.343], [-3.772, -6.307, -5.338], [-6.293, -6.306, -5.339], [-1.254, -3.774, -5.33], [-6.295, -3.772, -5.329], [-3.776, -3.768, -5.33], [-8.808, -6.292, -5.334], [-3.777, -0.001, -4.452], [-6.293, -5.042, -4.449], [-6.295, -0.002, -4.451], [-1.258, -2.511, -4.452], [-3.776, -2.512, -4.451], [-8.814, -5.033, -4.445], [-3.774, -7.549, -4.445], [-6.296, -2.518, -4.448], [-3.776, -5.038, -4.45], [-2.518, -5.036, -3.561], [-2.518, -2.518, -3.561], [-7.553, -5.036, -3.561], [-7.553, -2.518, -3.561], [-7.553, 0.0, -3.561], [-5.036, -5.036, -3.561], [-5.036, -2.518, -3.561], [-5.036, 0.0, -3.561], [-2.518, 0.0, -3.561], [-2.518, -3.777, -2.67], [-2.518, -1.259, -2.67], [-7.553, -3.777, -2.67], [-7.553, -1.259, -2.67], [-2.518, -6.294, -2.67], [-5.036, -3.777, -2.67], [-5.036, -1.259, -2.67], [-7.553, -6.294, -2.67], [-5.036, -6.294, -2.67], [-8.812, -6.294, -1.78], [-1.259, -3.777, -1.78], [-6.294, -6.294, -1.78], [-6.294, -3.777, -1.78], [-6.294, -1.259, -1.78], [-3.777, -6.294, -1.78], [-3.777, -3.777, -1.78], [-3.777, -1.259, -1.78], [-1.259, -1.259, -1.78], [-8.812, -5.036, -0.89], [-1.259, -2.518, -0.89], [-6.294, -5.036, -0.89], [-6.294, -2.518, -0.89], [-6.294, 0.0, -0.89], [-3.777, -5.036, -0.89], [-3.777, -2.518, -0.89], [-3.777, 0.0, -0.89], [-1.259, 0.0, -0.89], [-7.553, -7.553, 0.0], [-7.553, -5.036, 0.0], [-5.036, -7.553, 0.0], [-5.036, -5.036, 0.0], [-5.036, -2.518, 0.0], [-2.518, -7.553, 0.0], [-2.518, -5.036, 0.0], [-2.518, -2.518, 0.0], [-7.553, -2.518, 0.0], [-7.553, -6.294, 0.89], [-7.553, -3.777, 0.89], [-5.036, -6.294, 0.89], [-5.036, -3.777, 0.89], [-5.036, -1.259, 0.89], [-2.518, -6.294, 0.89], [-2.518, -3.777, 0.89], [-2.518, -1.259, 0.89], [-7.553, -1.259, 0.89], [-3.777, -1.259, 1.78], [-6.294, -6.294, 1.78], [-1.259, -1.259, 1.78], [-3.777, -6.294, 1.78], [-3.777, -3.777, 1.78], [-6.294, -1.259, 1.78], [-8.812, -6.294, 1.78], [-8.812, -3.777, 1.78], [-6.294, -3.777, 1.78], [-6.294, -7.553, 2.67], [-6.294, -5.036, 2.67], [-3.777, -7.553, 2.67], [-3.777, -5.036, 2.67], [-3.777, -2.518, 2.67], [-8.812, -7.553, 2.67], [-8.812, -5.036, 2.67], [-1.259, -2.518, 2.67], [-6.294, -2.518, 2.67], [-2.518, -2.518, 3.561], [-2.518, 0.0, 3.561], [-7.553, -2.518, 3.561], [-2.518, -7.553, 3.561], [-2.518, -5.036, 3.561], [-5.036, -2.518, 3.561], [-7.553, -7.553, 3.561], [-7.553, -5.036, 3.561], [-5.036, -5.036, 3.561], [-2.514, -6.29, 4.428], [-5.041, -6.288, 4.436], [-2.515, -1.27, 4.432], [-5.041, -1.269, 4.432], [-7.554, -6.276, 4.443], [-7.555, -1.281, 4.45], [-2.518, -3.773, 4.462], [-5.043, -3.771, 4.466], [-7.554, -3.771, 4.486], [-3.776, -6.31, 5.29], [-3.781, -1.25, 5.292], [-8.813, -6.277, 5.328], [-1.263, -1.286, 5.332], [-6.297, -6.27, 5.335], [-6.29, -1.28, 5.336], [-3.783, -3.77, 5.345], [-1.267, -3.776, 5.39], [-6.288, -3.768, 5.398], [-1.261, -0.018, 6.148], [-8.805, -7.555, 6.157], [-6.297, -7.548, 6.151], [-3.777, -5.099, 6.187], [-3.784, -2.444, 6.212], [-8.829, -5.029, 6.283], [-6.284, -5.014, 6.296], [-1.275, -2.524, 6.303], [-6.286, -2.526, 6.32], [-5.038, -7.563, 6.992], [-10.067, -7.555, 6.986], [-7.546, -7.552, 7.01], [-2.576, -5.059, 7.155], [-4.98, -5.065, 7.165], [-2.572, -2.486, 7.178], [-7.553, -5.046, 7.219], [-4.991, -2.482, 7.205], [-7.555, -2.506, 7.252], [-3.026, -3.78, 7.867], [-4.528, -3.791, 7.917], [-5.018, -6.388, 7.982], [-2.536, -6.38, 7.972], [-7.546, -6.383, 7.984], [-2.53, -1.146, 8.008], [-7.545, -1.134, 8.015], [-5.025, -1.139, 8.042], [-7.659, -3.796, 8.123], [-3.775, -6.765, 8.729], [-6.274, -6.741, 8.759], [-1.25, -0.755, 8.782], [-8.82, -6.655, 8.779], [-6.305, -0.734, 8.797], [-3.762, -0.8, 8.858], [-8.133, -3.903, 9.379], [-3.677, -4.133, 10.133], [-1.247, -2.156, 10.562], [-8.83, -5.46, 10.606], [-6.289, -6.25, 10.87], [-3.783, -1.538, 10.941], [-6.21, -0.581, 11.013], [-7.711, -1.614, 12.961], [-2.713, -6.223, 12.889], [-7.825, -4.344, 12.942], [-5.28, -5.395, 13.13], [-5.089, -2.687, 13.02], [-2.676, -0.616, 13.165], [-6.519, -6.356, 15.322], [-1.402, -2.582, 15.281], [-6.517, -0.618, 15.201], [-3.993, -4.398, 15.33], [-9.013, -5.36, 15.26], [-3.969, -1.603, 15.349], [-2.66, -6.351, 17.537], [-5.218, -2.539, 17.594], [-2.712, -0.642, 17.56], [-7.772, -4.39, 17.562], [-5.245, -5.394, 17.508], [-7.718, -1.566, 17.534]]}, "structure_relaxed_in_r2scan": {"lattice_angstrom": [[-7.553, 0.0, 0.0], [-2.518, -7.553, 0.0], [-0.12, 1.77, 33.766]], "species": ["Sn", "Sn", "Sn", "Sn", "Ir", "Ir", "Sn", "Ir", "Sn", "Ir", "Sn", "Sn", "C", "C", "C", "C", "C", "C", "C", "C", "C", "C", "C", "C", "C", "C", "C", "C", "C", "C", "C", "C", "C", "C", "C", "C", "C", "C", "C", "C", "C", "C", "C", "C", "C", "C", "C", "C", "C", "C", "C", "C", "C", "C", "C", "C", "C", "C", "C", "C", "C", "C", "C", "C", "C", "C", "C", "C", "C", "C", "C", "C", "C", "C", "C", "C", "C", "C", "C", "C", "C", "C", "C", "C", "C", "C", "C", "C", "C", "C", "C", "C", "C", "C", "C", "C", "C", "C", "C", "C", "C", "C", "C", "C", "C", "C", "C", "C", "C", "C", "C", "C", "C", "C", "C", "C", "C", "C", "C", "C", "C", "C", "C", "C", "C", "C", "C", "C", "C", "C", "C", "C", "C", "C", "C", "C", "C", "C", "C", "C", "C", "C", "C", "C", "C", "C", "C", "C", "C", "C", "C", "C", "C", "C", "C", "C", "C", "C", "C", "C", "C", "C", "C", "C", "C", "C", "C", "C", "C", "C", "C", "C", "C", "C", "C", "C", "C", "C", "C", "C", "C", "C", "C", "C", "C", "C", "C", "C", "C", "C", "C", "C", "C", "C", "C", "C", "C", "C", "C", "C", "C", "C", "C", "C", "C", "C", "C", "C", "Sn", "Sn", "Ir", "Sn", "Ir", "Sn", "Ir", "Sn", "Sn", "Ir", "Sn", "Sn", "Sn", "Sn", "Sn", "Sn", "Ir", "Ir", "Sn", "Sn", "Sn", "Sn", "Ir", "Ir"], "cartesian_positions_angstrom": [[-3.741, -0.62, -13.942], [-3.819, -6.192, -14.005], [-8.727, -4.212, -13.89], [-6.297, -2.293, -13.838], [-8.805, -7.042, -13.88], [-3.737, -3.381, -13.844], [-7.437, -6.012, -11.848], [-5.066, -7.195, -11.745], [-4.996, -4.401, -11.732], [-7.437, -2.994, -11.41], [-2.461, -2.561, -11.535], [-2.489, -7.364, -11.431], [-7.534, -1.398, -9.889], [-2.53, -0.773, -9.712], [-2.526, -5.843, -9.743], [-5.048, -6.751, -9.7], [-2.531, -4.134, -9.721], [-7.553, -4.147, -9.662], [-7.558, -5.792, -9.697], [-5.029, -3.377, -9.688], [-5.02, -1.782, -9.689], [-6.299, -1.334, -8.996], [-1.227, -1.224, -8.995], [-3.79, -1.258, -8.943], [-3.772, -6.278, -8.921], [-8.821, -6.172, -8.916], [-6.312, -6.282, -8.923], [-3.769, -3.781, -8.889], [-8.826, -3.837, -8.88], [-6.292, -3.792, -8.865], [-8.801, -7.54, -8.104], [-1.276, -2.519, -8.066], [-6.378, -7.55, -8.023], [-3.701, -7.548, -8.026], [-3.708, -2.515, -8.005], [-3.835, -5.034, -7.992], [-6.338, -2.542, -7.987], [-6.232, -5.043, -7.98], [-8.821, -5.02, -7.918], [-5.032, -7.553, -7.152], [-7.582, -7.55, -7.138], [-7.524, -0.0, -7.146], [-7.572, -2.513, -7.13], [-5.031, -2.518, -7.123], [-2.498, -2.513, -7.122], [-7.542, -5.036, -7.09], [-5.032, -5.042, -7.084], [-2.535, -5.033, -7.089], [-2.508, -1.252, -6.244], [-5.044, -1.257, -6.243], [-7.547, -1.256, -6.242], [-5.034, -6.308, -6.228], [-7.557, -6.297, -6.222], [-7.55, -3.773, -6.223], [-2.515, -6.298, -6.229], [-5.03, -3.773, -6.218], [-2.52, -3.772, -6.216], [-3.776, -1.254, -5.35], [-6.294, -1.263, -5.343], [-1.254, -1.249, -5.35], [-3.775, -6.311, -5.341], [-6.293, -6.304, -5.341], [-1.256, -3.779, -5.337], [-6.292, -3.77, -5.336], [-3.776, -3.771, -5.33], [-8.815, -6.293, -5.336], [-3.777, 0.001, -4.451], [-6.294, -5.038, -4.45], [-6.294, 0.0, -4.452], [-1.259, -2.515, -4.456], [-3.777, -2.515, -4.45], [-8.812, -5.035, -4.446], [-3.776, -7.557, -4.448], [-6.294, -2.519, -4.448], [-3.776, -5.042, -4.452], [-2.518, -5.036, -3.561], [-2.518, -2.518, -3.561], [-7.553, -5.036, -3.561], [-7.553, -2.518, -3.561], [-7.553, 0.0, -3.561], [-5.036, -5.036, -3.561], [-5.036, -2.518, -3.561], [-5.036, 0.0, -3.561], [-2.518, 0.0, -3.561], [-2.518, -3.777, -2.67], [-2.518, -1.259, -2.67], [-7.553, -3.777, -2.67], [-7.553, -1.259, -2.67], [-2.518, -6.294, -2.67], [-5.036, -3.777, -2.67], [-5.036, -1.259, -2.67], [-7.553, -6.294, -2.67], [-5.036, -6.294, -2.67], [-8.812, -6.294, -1.78], [-1.259, -3.777, -1.78], [-6.294, -6.294, -1.78], [-6.294, -3.777, -1.78], [-6.294, -1.259, -1.78], [-3.777, -6.294, -1.78], [-3.777, -3.777, -1.78], [-3.777, -1.259, -1.78], [-1.259, -1.259, -1.78], [-8.812, -5.036, -0.89], [-1.259, -2.518, -0.89], [-6.294, -5.036, -0.89], [-6.294, -2.518, -0.89], [-6.294, 0.0, -0.89], [-3.777, -5.036, -0.89], [-3.777, -2.518, -0.89], [-3.777, 0.0, -0.89], [-1.259, 0.0, -0.89], [-7.553, -7.553, 0.0], [-7.553, -5.036, 0.0], [-5.036, -7.553, 0.0], [-5.036, -5.036, 0.0], [-5.036, -2.518, 0.0], [-2.518, -7.553, 0.0], [-2.518, -5.036, 0.0], [-2.518, -2.518, 0.0], [-7.553, -2.518, 0.0], [-7.553, -6.294, 0.89], [-7.553, -3.777, 0.89], [-5.036, -6.294, 0.89], [-5.036, -3.777, 0.89], [-5.036, -1.259, 0.89], [-2.518, -6.294, 0.89], [-2.518, -3.777, 0.89], [-2.518, -1.259, 0.89], [-7.553, -1.259, 0.89], [-3.777, -1.259, 1.78], [-6.294, -6.294, 1.78], [-1.259, -1.259, 1.78], [-3.777, -6.294, 1.78], [-3.777, -3.777, 1.78], [-6.294, -1.259, 1.78], [-8.812, -6.294, 1.78], [-8.812, -3.777, 1.78], [-6.294, -3.777, 1.78], [-6.294, -7.553, 2.67], [-6.294, -5.036, 2.67], [-3.777, -7.553, 2.67], [-3.777, -5.036, 2.67], [-3.777, -2.518, 2.67], [-8.812, -7.553, 2.67], [-8.812, -5.036, 2.67], [-1.259, -2.518, 2.67], [-6.294, -2.518, 2.67], [-2.518, -2.518, 3.561], [-2.518, 0.0, 3.561], [-7.553, -2.518, 3.561], [-2.518, -7.553, 3.561], [-2.518, -5.036, 3.561], [-5.036, -2.518, 3.561], [-7.553, -7.553, 3.561], [-7.553, -5.036, 3.561], [-5.036, -5.036, 3.561], [-2.517, -6.29, 4.432], [-5.041, -6.287, 4.432], [-2.515, -1.27, 4.44], [-5.043, -1.269, 4.438], [-7.55, -6.276, 4.447], [-7.551, -1.28, 4.453], [-2.518, -3.773, 4.471], [-5.035, -3.772, 4.471], [-7.552, -3.772, 4.485], [-3.78, -6.307, 5.29], [-3.782, -1.253, 5.3], [-8.812, -6.276, 5.324], [-1.259, -1.284, 5.337], [-6.291, -6.27, 5.336], [-6.291, -1.277, 5.346], [-3.779, -3.774, 5.357], [-1.262, -3.775, 5.394], [-6.288, -3.771, 5.4], [-1.26, -0.012, 6.154], [-8.804, -7.549, 6.16], [-6.292, -7.547, 6.156], [-3.783, -5.1, 6.194], [-3.783, -2.45, 6.229], [-8.823, -5.032, 6.286], [-6.286, -5.021, 6.298], [-1.27, -2.524, 6.315], [-6.286, -2.524, 6.329], [-5.039, -7.562, 7.005], [-10.064, -7.55, 6.992], [-7.544, -7.55, 7.019], [-2.572, -5.068, 7.15], [-4.99, -5.07, 7.168], [-2.562, -2.483, 7.199], [-7.551, -5.048, 7.21], [-4.995, -2.474, 7.216], [-7.555, -2.502, 7.26], [-3.036, -3.792, 7.876], [-4.524, -3.788, 7.902], [-5.024, -6.382, 7.987], [-2.52, -6.367, 7.968], [-7.54, -6.368, 7.987], [-2.527, -1.153, 8.022], [-7.545, -1.133, 8.019], [-5.026, -1.145, 8.051], [-7.65, -3.804, 8.114], [-3.768, -6.746, 8.742], [-6.274, -6.729, 8.777], [-1.251, -0.759, 8.801], [-8.808, -6.648, 8.777], [-6.303, -0.746, 8.816], [-3.762, -0.805, 8.868], [-8.094, -3.929, 9.385], [-3.788, -4.222, 10.12], [-1.241, -2.188, 10.556], [-8.838, -5.474, 10.594], [-6.283, -6.251, 10.887], [-3.801, -1.588, 10.948], [-6.24, -0.625, 10.998], [-7.69, -1.656, 13.0], [-2.666, -6.222, 12.905], [-7.762, -4.372, 12.971], [-5.236, -5.422, 13.184], [-5.076, -2.689, 13.061], [-2.642, -0.656, 13.149], [-6.458, -6.374, 15.358], [-1.354, -2.572, 15.331], [-6.473, -0.601, 15.217], [-3.924, -4.41, 15.359], [-8.954, -5.357, 15.268], [-3.923, -1.6, 15.38], [-2.595, -6.331, 17.588], [-5.144, -2.529, 17.629], [-2.645, -0.624, 17.598], [-7.713, -4.357, 17.587], [-5.197, -5.392, 17.567], [-7.643, -1.542, 17.593]]}}], "run_times": ["structure search with the learned potential PET-MAD (232 atoms): 813 s on 16 vCPUs (Intel Xeon).", "r²SCAN relaxation in our DFT code (232 atoms): 560 s on 16 vCPUs (Intel Xeon).", "r²SCAN single point in our DFT code (232 atoms): 888 s on 16 vCPUs (Intel Xeon)."]}